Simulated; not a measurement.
{"material": "amorphous Si₆₂Sr₃₂Al₆ oxide", "nominal_atomic_percent": {"Al": 2.26, "O": 62.26, "Si": 23.4, "Sr": 12.08}, "how_its_cells_were_made": "The learned potential PET-MAD-S 1.6 cooled 6 melts of about 99 atoms (starting temperature 3900 to 4300 K) at 86 to 95 K/ps, with its pressure corrected to DFT's, to 45% of their starting temperature, and then to 300 K in a few ps. VASP, in r²SCAN+rVV10 without spin, then relaxed each glass's atoms and volume at 0 K. Springs kept the hot anions from pairing. So fast a quench leaves more disorder than a real glass has, and the composition may really crystallise or unmix.", "cell": "Number 1 of 6. One cell's values scatter about the glass's.", "atoms_in_the_cell": {"Al": 2, "O": 61, "Si": 23, "Sr": 12}, "structure": {"method": "A learned potential's quench, last relaxed in r²SCAN+rVV10 by our DFT code.", "cubic_cell_side_angstrom": 11.314, "positions_angstrom": {"Al": [[4.4, 6.82, 3.77], [7.94, 0.6, 8.99]], "O": [[7.75, 4.45, 9.18], [1.75, 4.57, 10.32], [2.57, 9.61, 1.12], [5.7, 0.02, 6.43], [3.96, 3.07, 0.97], [3.5, 0.82, 4.6], [7.52, 8.5, 10.51], [8.2, 7.64, 4.38], [8.99, 9.7, 2.96], [7.1, 9.07, 6.32], [7.18, 6.38, 6.34], [2.37, 3.23, 5.05], [9.75, 0.82, 3.42], [1.34, 7.18, 7.39], [3.13, 6.49, 9.09], [7.83, 3.14, 6.8], [3.68, 5.84, 0.19], [8.24, 11.28, 7.37], [1.26, 11.0, 10.65], [6.74, 2.0, 9.04], [1.32, 0.98, 6.1], [2.92, 5.05, 6.92], [2.89, 10.74, 7.73], [10.81, 7.07, 9.16], [4.92, 0.68, 0.19], [0.32, 2.17, 10.97], [9.08, 6.63, 0.1], [10.37, 2.88, 4.98], [4.72, 8.2, 0.76], [0.26, 10.69, 1.77], [2.49, 0.92, 1.33], [7.52, 7.87, 1.77], [9.15, 2.1, 8.89], [3.94, 7.53, 6.82], [10.16, 10.32, 5.28], [8.78, 10.96, 10.27], [10.45, 8.02, 6.57], [1.23, 9.19, 5.2], [0.94, 1.19, 8.53], [6.4, 1.32, 2.33], [3.45, 8.26, 3.13], [6.36, 6.27, 0.06], [6.51, 10.71, 9.41], [10.7, 5.09, 1.19], [10.57, 5.35, 7.2], [9.99, 7.35, 2.51], [5.58, 7.78, 4.63], [3.28, 5.64, 4.38], [5.12, 6.1, 2.37], [1.02, 1.57, 3.65], [4.88, 10.38, 2.29], [2.9, 1.64, 10.22], [4.88, 3.86, 5.66], [0.26, 10.29, 7.43], [8.77, 3.32, 0.56], [7.01, 10.55, 0.77], [8.69, 4.67, 2.97], [7.75, 11.19, 4.83], [0.43, 7.46, 0.67], [10.66, 2.9, 2.29], [4.48, 4.23, 9.58]], "Si": [[9.5, 4.02, 1.8], [10.8, 2.09, 3.7], [1.59, 10.93, 0.96], [11.03, 6.82, 7.59], [2.85, 6.6, 7.45], [7.62, 7.3, 0.25], [3.63, 1.65, 0.4], [5.85, 0.13, 1.48], [6.95, 7.68, 5.48], [8.61, 8.12, 2.93], [7.41, 10.1, 10.58], [1.49, 0.07, 7.44], [9.16, 10.81, 4.13], [3.4, 4.43, 5.46], [4.94, 6.58, 0.87], [2.17, 1.63, 4.83], [11.24, 9.35, 6.1], [3.23, 5.12, 10.06], [3.96, 9.13, 1.85], [7.87, 3.06, 8.4], [10.43, 6.69, 1.05], [7.16, 10.68, 6.33], [1.29, 1.28, 10.1]], "Sr": [[5.7, 5.16, 7.65], [1.62, 3.82, 1.29], [9.75, 0.95, 0.77], [3.82, 9.65, 5.62], [10.4, 4.57, 9.72], [6.34, 3.61, 11.23], [1.36, 8.27, 9.92], [8.96, 4.92, 5.41], [5.77, 1.84, 4.63], [0.88, 8.61, 2.91], [4.71, 0.76, 8.61], [10.13, 1.46, 6.82]]}}, "density": {"method": "The volume that VASP's r²SCAN+rVV10 gave after the learned potential's quench.", "known_error": "It was 4% from the measured density (root mean square) in 45 oxide glasses and dense films.", "g_per_cm3": 3.13}, "thermal_conductivity": {"method": "Calculated by the harmonic theory of Allen and Feldman, in r²SCAN+rVV10 without spin, by our plane-wave PAW DFT code. That relaxed the cell's atoms again at its volume, to 0.003 eV/Å, and found its force constants by perturbation theory, at 500 eV and Γ. They were interpolated to 4×4×4 wavevectors, with the long-ranged forces of the Born charges. A mode's diffusivity sums its couplings to the others by the heat flux, and we gave that sum's delta function a Gaussian's standard deviation of 1.3 meV, which is four spacings of the lower half of the modes. The modes have Bose–Einstein statistics, and the structure is frozen at every temperature. Anharmonicity, the long free paths of sound waves, any electrons' heat and a film's interfaces are left out.", "known_error": "It usually reads low, and it failed its check on films. For about 55 bulk oxide glasses at room temperature, it gave a median 0.8 of the measured value, and 0.65 to 1.1 for eight in ten. About a quarter of those were measured as diffusivities, which we multiplied by our own heat capacities. For 19 oxide and nitride films the median was 0.8 too, but that range was 0.5 to 1.6, and it predicted the changes between one laboratory's films no better than assuming none. In–Zn and In–Ga–Zn oxides read 0.45 to 0.75, and no oxide of Hf or Zr could be checked. Other temperatures are nearly unchecked, and the cold values can be much lower still, as Si₃N₄'s was at 100 K.", "at_300_k_w_per_m_k": 0.623, "along_x_y_and_z_at_300_k_w_per_m_k": [0.559, 0.692, 0.62], "by_temperature_w_per_m_k": {"100 K": 0.36, "150 K": 0.463, "200 K": 0.534, "250 K": 0.585, "300 K": 0.623, "400 K": 0.677, "500 K": 0.711, "600 K": 0.734}}, "dielectric_response": {"method": "Perturbation theory in r²SCAN+rVV10 by our DFT code, on a shifted 2×2×2 mesh, with the ions' part from the harmonic modes at Γ. One soft mode can dominate that part in a cell.", "known_error": "These weren't themselves checked against measurements. In 356 oxide cells both constants were a median 2% above those of a method in VASP, whose static constant erred by about 25% against measured oxides. That one was 1.6 to 1.8 times too high for five of nine films with much La or Zr, and only 0.4 to 0.6 of the four highest measured constants, those of Nb₂O₅, SrTa₂O₆, LaLuO₃ and a bismuth borate.", "electronic_dielectric_constant": 2.49, "static_dielectric_constant": 7.78, "mean_born_charges_e": {"Al": 2.59, "O": -1.71, "Si": 3.04, "Sr": 2.42}}, "run_times": ["r²SCAN+rVV10 relaxation, perturbation theory with a field and Allen–Feldman sums in our DFT code (98 atoms): 465 s on 16 vCPUs (AMD EPYC)."]}